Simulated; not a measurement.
{"formula": "ZnSb2O6", "space_group": "P4_2/mnm", "property": "large polarons", "method": {"name": "r²SCAN, by Fröhlich's model and Feynman's solution of it, from the band masses, the Born charges and the vibrations at Γ", "program": "dft", "known_error": "In our tests on six simple semiconductors and halides, the electrons' coupling lay within 20% of the value that follows from measurements in five (listed by Devreese, arXiv:cond-mat/0004497) and was half of it in CuCl (whose measured phonon we took from memory), and holes, edges of d or f bands and compounds of Pb, Bi or Po weren't tested."}, "notes": ["Spin–orbit coupling is left out. Where the edge is made of the p, d or f levels of Sb, it can change a mass severalfold, and the other values change with the mass.", "Masses are in electron masses, at the polar phonons' energy from each band edge, and α is the Fröhlich coupling. The model leaves out short-range forces, which can trap a carrier whatever its α.", "Here k is in the reciprocal vectors of the cell that is given.", "The remaining notes are on the crystal's structure and ground state.", "The gap of an oxide of Zn, Cd, In or tetravalent Sn in r²SCAN is often half the real one."], "structure": {"cell": {"a": 4.682, "c": 9.294}, "sites": [["Zn", "2a", 0, 0, 0], ["Sb", "4e", 0, 0, 0.3322], ["O", "4f", 0.3111, 0.3111, 0], ["O", "8j", 0.3007, 0.3007, 0.3267]], "relaxed_in": "r²SCAN", "starting_structure": "a measured one from the Crystallography Open Database"}, "values": {"electron_frohlich_coupling": 1.08, "electron_polaron_binding_meV": 77, "electron_polaron_mass_m_e": 0.3, "hole_frohlich_coupling": null, "hole_polaron_binding_meV": null, "hole_polaron_mass_m_e": null, "mean_longitudinal_polar_phonon_meV": 70}, "ground_state": {"method": "r²SCAN", "program": "dft", "energy_above_hull_meV_per_atom": 0, "magnetic_order": "none"}, "notes_on_the_results": {"notes": ["ε∞ is 4.21 and ε₀ is 11.7, and 1/ε∞ − 1/ε₀, as a mean over directions, is 0.152. The longitudinal polar modes that screen most lie between 41 and 97 meV.", "Electrons, at Γ: the conductivity mass is 0.25, and α uses ⟨√m⟩² = 0.25. Summed over the polar modes, α is 1.08, and with a mean phonon of 70 meV the length √(ħ/2mω) is 14.7 Å. The polaron is bound by 77.1 meV, and its mass is 0.30.", "Holes, at a point near k = (0.43, 0, 0): the conductivity mass is 1.9, and α uses ⟨√m⟩² = 2.5. Summed over the polar modes, α is 3.32, and with a mean phonon of 71 meV the length √(ħ/2mω) is 4.7 Å. The polaron is bound by 247 meV, and its mass is 4.2. With the band's anisotropy, the coupling is taken to add to the polaron's mass as α = 3.66 would in a round band. By direction and band, the masses run from about 1.3 to 7.4 or more, so one mass stands for them only roughly. So heavy a carrier, with so short a length, may really be a small polaron, which this model doesn't describe. None of these numbers for the holes counts as a value, since in r²SCAN another valley, or a flat stretch of the band, lies within 0.05 eV of their edge, and the model leaves that out."]}, "run_times": {"this_property": ["r²SCAN DFPT Γ-point phonons, permittivity and Born charges with their ground state (18 atoms, 64 k-points, 240-point k-mesh for the field's response in a reduced basis): 3.0 min on 16 vCPUs (AMD EPYC).", "r²SCAN single point with band energies, 5 runs (18 atoms, 75 k-points): from 3 s (bands at 1 k-point) to 8 s (bands at 49 k-points) on 4 vCPUs (AMD EPYC), summing to 25 s.", "r²SCAN single point with band energies (18 atoms, 75 k-points, bands at 99 k-points): 8 s on 16 vCPUs (AMD EPYC).", "Together these used 51 vCPU-minutes."]}}